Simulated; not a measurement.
{"formula": "Cs2Br5Cl12", "space_group": "C2/m", "property": "a calculation that gave no result", "of": {"calculation": "a fit to the energies of spin orders", "settings": {"transition": "Néel"}}, "method": {"name": "a fit to the energies of spin orders, for the crystal as relaxed in r²SCAN+rVV10", "program": "The DFT code for the ground state"}, "notes": ["The remaining notes are on the crystal's structure and ground state.", "DFT overbinds the Cl₃⁻ ion. In our test of the free ion, Cl⁻ and Cl₂ bind by 1.07 eV in CCSD(T), but by 1.50 in r²SCAN and 1.29 in HSE06. So a crystal that holds it can seem more stable than it is, by about that difference for each ion. In our tests on three salts of Br₃⁻ and I₃⁻, which are measured from the solid halogens, r²SCAN and HSE06 differed by under 0.1 eV, against 0.6 to 0.7 for those of F₃⁻.", "r²SCAN+rVV10 can choose the wrong magnetic order, or give one to a crystal that really has none."], "caution": "The crystal's structure or ground state is in some doubt; see the notes after the results.", "structure": {"cell": {"a": 11.103, "b": 12.783, "c": 8.986, "beta": 110.83}, "sites": [["Cs", "4g", 0, 0.221, 0], ["Br", "2c", 0, 0, 0.5], ["Br", "4i", 0.0973, 0, 0.2902], ["Br", "4i", 0.406, 0, 0.1691], ["Cl", "4i", 0.2049, 0, 0.9638], ["Cl", "4i", 0.3912, 0, 0.5966], ["Cl", "8j", 0.1721, 0.2835, 0.7223], ["Cl", "8j", 0.2299, 0.3405, 0.3335]], "relaxed_in": "r²SCAN+rVV10", "starting_structure": "a calculated one from the Alexandria database"}, "ground_state": {"method": "r²SCAN+rVV10", "program": "dft", "energy_above_hull_meV_per_atom": 71, "magnetic_order": "antiferromagnetic"}, "notes_on_the_results": {"notes": ["The calculation in r²SCAN+rVV10 gave no ordering temperature. The couplings were to be fitted to the energies of collinear orders. 12 runs were made, in cells of up to 38 atoms, of which 6 are left out, for moments that changed their sizes or directions. The k-meshes have 18 to 36 points. That leaves too few to fix the couplings, so there are no values. Spins that turn over or change size with their order don't follow a Heisenberg model.", "The remaining notes are on the crystal's structure and ground state.", "The crystal's relaxation moved far from the starting structure.", "In r²SCAN+rVV10, a gap as narrow as this crystal's is often half the real one, or less."]}, "run_times": {"this_calculation": ["r²SCAN+rVV10 single point, 12 runs (spin-polarised): from 14 s (19 atoms, 36 k-points) to 48 s (38 atoms, 20 k-points) on 16 vCPUs (Intel Xeon), summing to 5.6 min."]}}